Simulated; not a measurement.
{"material": "amorphous Hf₂La₂O₇ on GaAs", "family": "amorphous insulators on silicon, germanium and other cubic channels", "design": {"channel": "GaAs", "host": "Hf", "guest": "La", "share": 0.5, "nitrogen": 0}, "what": "one cell of amorphous Hf₂La₂O₇", "formula": "Hf18La18O63", "method": "Quenched from the melt with the learned potential PET-MAD, which also gave the vibrations, and relaxed with its cell in r²SCAN (our DFT code). The gap with vibrations is from one snapshot, so its difference from the gap at rest is noisy. A gap is at Γ. It passes over one filled level for every 20 anions, and up to as many empty ones that are spread over fewer than ten atoms. The optical permittivity is from r²SCAN in VASP.", "check_against_measurements": {"summary": "This method failed its check, against internal photoemission from one group on 12 channels and photoemission from seven groups on silicon. Between channels, a change in the insulator's conduction edge over the channel's valence edge was 0.68 eV off (root mean square), where 0.5 was allowed and predicting no change gives 0.70. A change of insulator was 0.69 eV off for electrons, against 0.64, and 0.87 for holes, against 0.92. Without silica, both were about twice as far off as predicting no change. Against internal photoemission, the conduction edges of insulators other than silica lay 0.5 eV too low on silicon, on average, and 0.5 eV too high on germanium. Barriers for holes were 0.7 eV too high on average, and Al₂O₃'s and HfO₂'s on silicon 0.9 to 2.3 eV too high. Nine of the alloy channels weren't compared, SiGe among them. The channel's gap, which the barrier for electrons subtracts, is unchecked, as are the density, the permittivity and the bonds.", "properties": {}}, "caveats": ["By our own rule, a cell is partly crystallised if its cations' strongest Bragg peak is over half a perfect crystal's. Glassy ones have 0.15 to 0.4 of it, and some lie between.", "The hybrid's gaps of these glasses can miss those of real films by about 2 eV either way. Silica's is 9.9 eV against a measured 8.9 (Afanas'ev and Stesmans, 2000)."], "quench_ps": 13.8, "partly_crystallised": false, "density_g_cm3": 7.399, "optical_permittivity_zz": 4.14, "gap_ev": {"r2scan": 4.279, "hse06": 5.334, "dielectric_dependent_pbe0": 6.002, "dielectric_dependent_pbe0_with_vibrations": 5.885}, "cations": {"Hf": {"anions_around": 6.0, "median_bond_angstrom": 2.093}, "La": {"anions_around": 6.944, "median_bond_angstrom": 2.468}}, "largest_force_left_ev_angstrom": 0.045, "structure_from_learned_potential": {"lattice_angstrom": [[11.434, 0.0, 0.0], [0.0, 11.434, 0.0], [0.0, 0.0, 11.434]], "sites_fractional": [["O", 0.5517, 0.6814, 0.2571], ["Hf", 0.0323, 0.0936, 0.8855], ["Hf", 0.2126, 0.7417, 0.2039], ["O", 0.6955, 0.4787, 0.3364], ["O", 0.7421, 0.935, 0.0244], ["O", 0.522, 0.2966, 0.335], ["O", 0.6973, 0.9067, 0.7712], ["Hf", 0.6569, 0.1566, 0.4935], ["O", 0.4755, 0.3654, 0.848], ["O", 0.6663, 0.9783, 0.5273], ["La", 0.9575, 0.6398, 0.6158], ["O", 0.8848, 0.0386, 0.8028], ["O", 0.9284, 0.0079, 0.5086], ["O", 0.1494, 0.0497, 0.4599], ["O", 0.3669, 0.9145, 0.861], ["Hf", 0.2958, 0.9817, 0.3555], ["O", 0.83, 0.6785, 0.0289], ["O", 0.8165, 0.6945, 0.756], ["La", 0.7729, 0.5473, 0.8719], ["O", 0.4043, 0.4755, 0.0472], ["O", 0.2152, 0.5794, 0.486], ["Hf", 0.8019, 0.9675, 0.6436], ["O", 0.8223, 0.2337, 0.4277], ["O", 0.6521, 0.1965, 0.1075], ["La", 0.6645, 0.7588, 0.1071], ["O", 0.3235, 0.412, 0.325], ["O", 0.1605, 0.644, 0.6836], ["O", 0.3014, 0.7802, 0.3508], ["La", 0.2188, 0.7525, 0.8564], ["La", 0.3154, 0.3042, 0.9635], ["Hf", 0.9979, 0.1618, 0.4295], ["La", 0.5805, 0.8479, 0.391], ["O", 0.4309, 0.4136, 0.5811], ["O", 0.187, 0.9323, 0.2265], ["O", 0.38, 0.9155, 0.4997], ["O", 0.4815, 0.1724, 0.5398], ["O", 0.6314, 0.0813, 0.3272], ["Hf", 0.4918, 0.531, 0.9074], ["O", 0.1693, 0.14, 0.9971], ["O", 0.14, 0.3907, 0.0302], ["O", 0.6467, 0.3171, 0.5979], ["La", 0.3709, 0.02, 0.6915], ["Hf", 0.2645, 0.7544, 0.5238], ["O", 0.5308, 0.1267, 0.7752], ["La", 0.5081, 0.4872, 0.2224], ["La", 0.3031, 0.9837, 0.0425], ["Hf", 0.1565, 0.2615, 0.6807], ["O", 0.3983, 0.6672, 0.5976], ["La", 0.9789, 0.5705, 0.1318], ["La", 0.975, 0.8787, 0.3244], ["O", 0.9451, 0.4883, 0.7493], ["Hf", 0.3744, 0.2948, 0.4452], ["O", 0.1332, 0.0807, 0.7195], ["O", 0.4084, 0.1663, 0.0802], ["La", 0.7843, 0.0562, 0.1853], ["La", 0.6908, 0.0894, 0.8859], ["O", 0.9807, 0.5223, 0.3495], ["O", 0.5845, 0.6812, 0.9323], ["O", 0.9705, 0.0808, 0.271], ["O", 0.0663, 0.3027, 0.3417], ["La", 0.5741, 0.75, 0.73], ["Hf", 0.8455, 0.4077, 0.3688], ["O", 0.9507, 0.8559, 0.6776], ["La", 0.8891, 0.8337, 0.8934], ["O", 0.4355, 0.977, 0.2378], ["Hf", 0.1584, 0.4645, 0.3687], ["O", 0.6447, 0.7242, 0.5411], ["La", 0.6201, 0.5223, 0.5321], ["Hf", 0.759, 0.3305, 0.0472], ["O", 0.3261, 0.2207, 0.7155], ["Hf", 0.2925, 0.5252, 0.6511], ["Hf", 0.0799, 0.9485, 0.604], ["Hf", 0.4965, 0.1515, 0.2308], ["O", 0.3387, 0.1549, 0.3368], ["O", 0.7557, 0.1337, 0.6464], ["O", 0.0678, 0.6187, 0.9361], ["O", 0.0381, 0.7567, 0.1836], ["Hf", 0.0594, 0.4519, 0.8818], ["O", 0.2249, 0.866, 0.6624], ["O", 0.177, 0.5703, 0.2272], ["La", 0.8449, 0.3138, 0.6831], ["O", 0.0109, 0.2462, 0.582], ["O", 0.0888, 0.807, 0.4837], ["O", 0.2887, 0.7731, 0.0568], ["O", 0.2028, 0.4154, 0.7699], ["Hf", 0.5033, 0.2811, 0.6992], ["O", 0.7684, 0.8643, 0.2748], ["O", 0.605, 0.5423, 0.7459], ["O", 0.9081, 0.4281, 0.9846], ["O", 0.038, 0.2682, 0.8189], ["O", 0.9124, 0.1474, 0.0205], ["O", 0.7422, 0.2928, 0.8745], ["O", 0.8281, 0.4741, 0.5381], ["La", 0.0484, 0.2418, 0.139], ["O", 0.6497, 0.4644, 0.045], ["O", 0.8626, 0.3457, 0.1956], ["O", 0.0782, 0.923, 0.9151], ["O", 0.3615, 0.5939, 0.8124], ["O", 0.2182, 0.3509, 0.5305]]}, "structure_after_r2scan": {"lattice_angstrom": [[11.285, -0.059, 0.298], [-0.059, 11.682, -0.079], [0.298, -0.079, 11.45]], "sites_fractional": [["O", 0.5607, 0.6813, 0.267], ["Hf", 0.0314, 0.094, 0.883], ["Hf", 0.2181, 0.7428, 0.2016], ["O", 0.6961, 0.4711, 0.3466], ["O", 0.7336, 0.941, 0.0253], ["O", 0.5192, 0.3003, 0.3185], ["O", 0.6906, 0.9085, 0.7759], ["Hf", 0.6615, 0.1539, 0.4976], ["O", 0.4657, 0.3751, 0.8379], ["O", 0.6673, 0.9806, 0.5313], ["La", 0.9509, 0.6392, 0.6241], ["O", 0.881, 0.0413, 0.8053], ["O", 0.9296, 0.0103, 0.5125], ["O", 0.1516, 0.0442, 0.4576], ["O", 0.3731, 0.9104, 0.8505], ["Hf", 0.3045, 0.9776, 0.3527], ["O", 0.8228, 0.6848, 0.0345], ["O", 0.811, 0.6929, 0.7696], ["La", 0.7647, 0.5454, 0.8886], ["O", 0.4067, 0.4725, 0.046], ["O", 0.2068, 0.5798, 0.4788], ["Hf", 0.799, 0.9733, 0.6472], ["O", 0.8284, 0.231, 0.4377], ["O", 0.6526, 0.185, 0.1024], ["La", 0.6521, 0.7696, 0.1094], ["O", 0.3242, 0.4097, 0.3184], ["O", 0.1569, 0.6477, 0.6775], ["O", 0.3042, 0.7811, 0.3472], ["La", 0.212, 0.7553, 0.8524], ["La", 0.3223, 0.2984, 0.9685], ["Hf", 0.0054, 0.1604, 0.4296], ["La", 0.5873, 0.8397, 0.4032], ["O", 0.4332, 0.4143, 0.575], ["O", 0.1949, 0.9298, 0.2259], ["O", 0.3854, 0.9144, 0.4952], ["O", 0.4831, 0.1776, 0.5353], ["O", 0.6345, 0.092, 0.3307], ["Hf", 0.4717, 0.538, 0.8968], ["O", 0.1715, 0.1351, 0.9909], ["O", 0.1427, 0.386, 0.0254], ["O", 0.6492, 0.3178, 0.5973], ["La", 0.3691, 0.0215, 0.6875], ["Hf", 0.2628, 0.7525, 0.5206], ["O", 0.5199, 0.1373, 0.7797], ["La", 0.515, 0.4876, 0.2188], ["La", 0.3039, 0.9834, 0.0393], ["Hf", 0.1562, 0.2639, 0.6798], ["O", 0.3976, 0.6617, 0.581], ["La", 0.9768, 0.5804, 0.1313], ["La", 0.9784, 0.884, 0.328], ["O", 0.9406, 0.4865, 0.7588], ["Hf", 0.3765, 0.2963, 0.4367], ["O", 0.1321, 0.081, 0.715], ["O", 0.4077, 0.1618, 0.081], ["La", 0.7882, 0.0556, 0.1858], ["La", 0.6798, 0.0962, 0.8878], ["O", 0.9798, 0.5092, 0.3318], ["O", 0.5759, 0.6729, 0.9438], ["O", 0.9762, 0.0805, 0.2719], ["O", 0.0755, 0.2986, 0.3421], ["La", 0.575, 0.7515, 0.7395], ["Hf", 0.8451, 0.3992, 0.3712], ["O", 0.9414, 0.8577, 0.6765], ["La", 0.8778, 0.8404, 0.8927], ["O", 0.4456, 0.9771, 0.2303], ["Hf", 0.1598, 0.4669, 0.3589], ["O", 0.6561, 0.7262, 0.5507], ["La", 0.6217, 0.5253, 0.5374], ["Hf", 0.7688, 0.3197, 0.0518], ["O", 0.3222, 0.2201, 0.7095], ["Hf", 0.2853, 0.5239, 0.6352], ["Hf", 0.0787, 0.9474, 0.6031], ["Hf", 0.5025, 0.1505, 0.226], ["O", 0.3433, 0.1504, 0.3424], ["O", 0.7489, 0.1346, 0.6567], ["O", 0.0736, 0.6125, 0.9382], ["O", 0.0426, 0.7572, 0.189], ["Hf", 0.0599, 0.4491, 0.8832], ["O", 0.2221, 0.8661, 0.6591], ["O", 0.1845, 0.5747, 0.2231], ["La", 0.8437, 0.3149, 0.6826], ["O", 0.0143, 0.2423, 0.583], ["O", 0.0869, 0.8069, 0.4838], ["O", 0.2921, 0.7752, 0.0496], ["O", 0.2014, 0.4193, 0.762], ["Hf", 0.4967, 0.2831, 0.6936], ["O", 0.7706, 0.8692, 0.2762], ["O", 0.6037, 0.5464, 0.751], ["O", 0.9091, 0.4298, 0.9956], ["O", 0.038, 0.2682, 0.8217], ["O", 0.9118, 0.153, 0.0209], ["O", 0.7455, 0.2931, 0.878], ["O", 0.8356, 0.4756, 0.539], ["La", 0.0501, 0.243, 0.1396], ["O", 0.6636, 0.451, 0.068], ["O", 0.8586, 0.3202, 0.2047], ["O", 0.0706, 0.9249, 0.911], ["O", 0.3528, 0.6038, 0.8024], ["O", 0.2196, 0.3598, 0.5312]]}, "run_times": ["r²SCAN and HSE06 on the channel's crystal in our DFT code (8 atoms): 46 s on 16 vCPUs (Intel Xeon).", "melt, quench and vibrations of the glass with PET-MAD, 6 runs (99 atoms): 818 to 2,254 s each on 4 vCPUs (AMD EPYC, Intel Xeon).", "r²SCAN relaxation of the glass in our DFT code, 6 runs (99 atoms): 129 to 934 s each on 16 vCPUs (AMD EPYC, Intel Xeon).", "levels of the glass in our DFT code, once with HSE06 and twice with dielectric-dependent PBE0, 6 runs (99 atoms): 466 to 1,230 s each on 16 vCPUs (AMD EPYC, Intel Xeon).", "melt and quench of the insulator on the channel with PET-MAD, 10 runs (221 atoms): 683 to 1,491 s each on 16 vCPUs (AMD EPYC, Intel Xeon).", "r²SCAN relaxation of the stack in our DFT code, 10 runs (221 atoms): 325 to 814 s each on 16 vCPUs (AMD EPYC, Intel Xeon)."]}